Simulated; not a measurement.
{"material": "I4₁md NbP(001) on Pnma PdGe(111)", "family": "joints between two conductors", "design": {"substrate": "PdGe", "film": "NbP", "fit": 1}, "method": "One abrupt interface between two stoichiometric slabs in vacuum, at 0 K, with the film strained to the substrate. Indices are on the axes of each space group's standard setting. Each crystal was relaxed beforehand in r²SCAN+rVV10 in VASP. The learned potential PET-MAD ranked its faces and endings, and with D3 chose the arrangement, and but for magnetic metals and some other magnets set the film's thinning and inner displacements and each slab's far face, which DFT holds as they are. On earlier builds of our DFT code (PAW, 480 eV, dipole correction), r²SCAN+rVV10 first relaxed up to 6 Å on each side of the interface, and the same atoms of each slab alone, for up to three pairs of endings. The reported pair is the one that then had the highest work of separation less the cost of its two cuts, which is the potential's less what the bare slabs gain in DFT. The (001) of NbP is cut with its metal outermost. Wherever its bare slab's outer plane isn't yet wholly of P, the method starts that slab again with its outer bilayer slid and turned over, so that each Nb lies over an atom of P in the next bilayer, and each P over one of Nb. The film is then joined to the substrate again. PET-MAD, with D3, tries 48 placings of the two relaxed slabs as rigid bodies, and r²SCAN+rVV10 relaxes the best. That cell ends 0.20 J/m² above the first, so the first is reported. In the reported joined cell, NbP's outer plane is still wholly of Nb. The other bare slab is the search's own, and may not be its lowest.", "check_against_measurements": {"summary": "The works were compared with published values for 30 pairs. The 6 pairs of solid elements, whose values rest on estimated surface energies, were 0.27 J/m² off (root mean square), but the 24 of a metal on a carbide, nitride or boride, mostly measured as liquid drops and then raised by 28% (the median by which the solid metals' calculated surface energies exceed their liquids' measured surface tensions), were 1.3 J/m² too high on average, and their differences hardly beat predicting none (1.15 against 1.26 J/m²). The work functions of 41 faces, nearly all of elements, were 0.31 eV off, and 0.11 eV too low on average. Works between other compounds, and the distance, are unchecked. About a fifth of the library was added after this comparison: most of its magnets, ordered alloys and semimetals, every crystal of over 24 atoms, and those with Pr, Nd or a noble gas.", "properties": {"work of separation": {"bar": "missed, with an error in a change of 1.18 J/m², against a bar of 0.45 and 1.44 for predicting no change", "least_change_taken_as_resolved": "1.45 J/m²"}, "contact potential": {"bar": "missed, with an error in a change of 0.41 eV, against a bar of 0.30 and 0.82 for predicting no change", "least_change_taken_as_resolved": "0.45 eV"}}}, "warnings": ["Nothing tests how far the two crystals would react in time, or whether this interface could be grown. Other faces, endings or oxygen contents can give very different values."], "caution": "Some of these results are doubtful; see the notes after them.", "substrate": {"formula": "PdGe", "space_group": "Pnma", "lattice_lengths_A": [5.766, 3.518, 6.301], "face": "(111)", "cells_in_the_ending": 1, "outer_planes_before_relaxing": "Pd, Pd at 0.3 Å, PdGe at 1.2 Å, PdGe₂ at 1.6 Å", "on_the_relaxed_bare_face": "each element's outermost atom lies at a depth of 0.0 Å for Pd and 0.7 Å for Ge", "bare_work_function_eV": 4.55}, "film": {"formula": "NbP", "space_group": "I4_1md", "lattice_lengths_A": [3.334, 3.334, 11.399], "face": "(001)", "cells_in_the_ending": 1, "outer_planes_before_relaxing": "Nb, P at 0.9 Å, Nb at 2.8 Å", "on_the_relaxed_bare_face": "each element's outermost atom lies at a depth of 0.0 Å for P and 0.8 Å for Nb", "note": "The lattice lengths are the unstrained crystal's, and the bare levels the strained film's.", "bare_work_function_eV": 4.6}, "fit": "8 cells of NbP(001) on 2 of PdGe(111), with [100] along [1-10], in 94.3 Å² and 160 atoms; the film is strained by +5.0% and +1.0% in the plane and −2.5% along its normal", "values": {"work_of_separation_J_per_m2": 1.92, "shortest_distance_across_A": 2.46, "contact_potential_eV": 0.05}, "standard_errors": {}, "definitions": {"work_of_separation_J_per_m2": "The energy to part the interface into two relaxed slabs, with the film still strained.", "shortest_distance_across_A": "The shortest distance between an atom of the substrate and one of the film.", "contact_potential_eV": "The film's work function less the substrate's, on the bare faces that join."}, "search": ["the learned potential PET-MAD, with D3's dispersion, relaxed 30 placings of 3 pairs of endings, and has a work of separation of 3.44 J/m² for this one, against its own bare slabs", "PdGe ends, before relaxing and in one cell of its face, in Pd, Pd at 0.3 Å, PdGe at 1.2 Å, PdGe₂ at 1.6 Å", "NbP ends, before relaxing and in one cell of its face, in Nb, P at 0.9 Å, Nb at 2.8 Å"], "other_endings": ["ranked 0.11 J/m² behind, before the first pair was started again, was the pair with PdGe ending in Pd, PdGe at 0.9 Å, PdGe₂ at 1.3 Å, Ge at 1.6 Å (the cut goes through a plane of Pd₂, and leaves it partly filled, with Pd)", "ranked 0.13 J/m² behind, before the first pair was started again, was the pair with PdGe ending in PdGe, PdGe₂ at 0.4 Å, Ge at 0.8 Å, Pd₂ at 1.7 Å", "only the first pair of endings was started again, so the others' values aren't given"], "bonding": "shortest distance across 2.46 Å (P–Pd, the film's atom first); contacts within 1.17 times their covalent radii and 0.7 Å of both atoms' shortest: P–Pd 4.2 per nm² at 2.46–2.66 Å, Nb–Pd 23.3 per nm² at 2.59–3.33 Å, Nb–Ge 8.5 per nm² at 2.61–3.22 Å", "structure": {"cell_A": [[6.754, 0.0, 0.0], [3.089, 13.961, 0.0], [0.0, 0.0, 40.32]], "symbols": "Ge Pd Ge Ge Pd Ge Pd Pd Ge Pd Ge Ge Pd Ge Pd Pd Ge Pd Ge Ge Pd Ge Pd Pd Ge Pd Ge Ge Pd Ge Pd Pd Ge Pd Ge Ge Pd Ge Pd Pd Ge Pd Ge Ge Pd Ge Pd Pd Ge Pd Ge Ge Pd Ge Pd Pd Ge Pd Ge Ge Pd Ge Pd Pd Ge Pd Ge Ge Pd Ge Pd Pd Ge Pd Ge Ge Pd Ge Pd Pd P Nb P Nb P Nb P Nb P Nb P Nb P Nb P Nb P Nb P Nb P Nb P Nb P Nb P Nb P Nb P Nb P Nb P Nb P Nb P Nb P Nb P Nb P Nb P Nb P Nb P Nb P Nb P Nb P Nb P Nb P Nb P Nb P Nb P Nb P Nb P Nb P Nb P Nb P Nb P Nb", "substrate_atoms": 80, "positions_from_the_learned_potential_A": [[4.11, 2.55, 7.28], [5.86, 0.73, 7.61], [2.28, 5.89, 7.45], [6.41, 6.79, 7.55], [4.84, 4.9, 7.86], [6.74, 3.2, 7.91], [2.33, 3.68, 8.75], [3.27, 0.93, 9.1], [5.75, 1.35, 9.93], [5.75, 6.57, 10.14], [4.18, 4.63, 10.23], [1.46, 5.67, 10.22], [6.64, 3.75, 10.5], [1.71, 2.02, 10.64], [4.15, 2.43, 11.52], [3.27, 6.6, 11.78], [0.81, 0.04, 12.6], [7.57, 5.29, 12.82], [6.0, 3.36, 12.96], [3.27, 4.39, 13.01], [1.7, 2.46, 13.16], [3.54, 0.73, 13.37], [5.99, 1.15, 14.19], [5.12, 5.32, 14.47], [7.61, 5.69, 15.29], [2.67, 3.95, 15.42], [1.1, 2.0, 15.68], [5.16, 3.12, 15.75], [3.57, 1.18, 15.86], [3.67, 6.51, 16.13], [6.13, 6.76, 16.88], [7.09, 3.94, 17.18], [2.91, 4.5, 17.78], [4.66, 2.78, 18.25], [2.98, 0.98, 18.36], [6.92, 1.8, 18.62], [3.9, 6.62, 18.62], [5.77, 5.06, 19.02], [1.34, 5.83, 19.13], [2.15, 3.02, 19.54], [2.28, 9.53, 7.28], [4.03, 7.71, 7.61], [7.21, 12.87, 7.45], [4.57, 13.77, 7.55], [3.0, 11.88, 7.86], [4.9, 10.18, 7.91], [7.25, 10.66, 8.75], [8.2, 7.91, 9.1], [3.92, 8.33, 9.93], [3.92, 13.55, 10.14], [9.1, 11.61, 10.23], [6.38, 12.65, 10.22], [4.8, 10.73, 10.5], [6.63, 9.0, 10.64], [2.32, 9.41, 11.52], [8.19, 13.58, 11.78], [5.73, 7.02, 12.6], [5.74, 12.27, 12.82], [4.17, 10.34, 12.96], [8.19, 11.37, 13.01], [6.62, 9.44, 13.16], [1.71, 7.71, 13.37], [4.16, 8.13, 14.19], [3.28, 12.32, 14.49], [5.73, 12.72, 15.31], [7.58, 11.0, 15.55], [6.03, 9.01, 15.71], [3.22, 10.07, 15.71], [8.45, 8.12, 15.87], [8.5, 13.42, 16.12], [4.19, 13.79, 16.97], [5.07, 10.97, 17.09], [7.48, 11.46, 18.06], [8.92, 9.97, 19.49], [7.65, 8.11, 18.42], [4.19, 9.02, 18.46], [8.45, 13.85, 18.65], [3.48, 12.07, 18.79], [5.81, 12.79, 19.38], [6.15, 9.87, 19.57], [2.36, 9.78, 33.04], [4.01, 11.52, 32.23], [2.39, 8.04, 30.3], [4.04, 9.78, 29.37], [7.45, 8.04, 27.51], [2.35, 9.78, 26.62], [7.42, 9.77, 24.75], [9.07, 11.53, 23.86], [2.34, 9.76, 22.01], [4.03, 11.47, 21.27], [5.74, 9.78, 33.04], [7.39, 11.52, 32.23], [5.77, 8.04, 30.3], [7.42, 9.78, 29.37], [4.07, 8.04, 27.51], [5.72, 9.78, 26.62], [4.04, 9.78, 24.73], [5.71, 11.54, 23.85], [5.77, 9.77, 22.02], [7.43, 11.61, 21.3], [5.66, 13.27, 33.04], [4.23, 1.05, 32.23], [5.7, 11.53, 30.3], [7.35, 13.27, 29.37], [4.0, 11.53, 27.51], [5.65, 13.27, 26.62], [3.96, 13.28, 24.74], [2.52, 1.06, 23.83], [5.65, 13.29, 21.99], [4.16, 1.04, 21.07], [9.04, 13.27, 33.04], [0.85, 1.05, 32.23], [9.07, 11.53, 30.3], [3.97, 13.27, 29.37], [7.38, 11.53, 27.51], [9.03, 13.27, 26.62], [7.34, 13.29, 24.74], [5.89, 1.07, 23.81], [9.05, 13.3, 21.98], [0.84, 0.96, 21.11], [2.5, 2.8, 33.04], [4.16, 4.54, 32.23], [2.54, 1.06, 30.3], [4.19, 2.8, 29.37], [0.84, 1.06, 27.51], [2.49, 2.8, 26.62], [0.79, 2.81, 24.72], [2.46, 4.54, 23.82], [2.47, 2.79, 21.96], [4.13, 4.57, 21.04], [5.88, 2.8, 33.04], [7.53, 4.54, 32.23], [5.91, 1.06, 30.3], [0.81, 2.8, 29.37], [4.22, 1.06, 27.51], [5.87, 2.8, 26.62], [4.17, 2.8, 24.73], [5.8, 4.54, 23.82], [5.81, 2.76, 21.9], [7.42, 4.6, 21.33], [2.43, 6.29, 33.04], [4.08, 8.03, 32.23], [2.46, 4.55, 30.3], [4.12, 6.29, 29.37], [7.52, 4.55, 27.51], [2.42, 6.29, 26.62], [7.48, 6.27, 24.73], [2.39, 8.02, 23.84], [2.46, 6.29, 21.95], [4.07, 8.11, 21.12], [5.81, 6.29, 33.04], [7.46, 8.03, 32.23], [5.84, 4.55, 30.3], [7.49, 6.29, 29.37], [4.15, 4.55, 27.51], [5.8, 6.29, 26.62], [4.1, 6.29, 24.74], [5.76, 8.03, 23.85], [5.71, 6.33, 21.97], [7.49, 7.96, 21.22]], "relaxed_positions_A": [[4.11, 2.55, 7.28], [5.86, 0.73, 7.61], [2.28, 5.89, 7.45], [6.41, 6.79, 7.55], [4.84, 4.9, 7.86], [6.74, 3.2, 7.91], [2.33, 3.68, 8.75], [3.27, 0.93, 9.1], [5.75, 1.35, 9.93], [5.75, 6.57, 10.14], [4.18, 4.63, 10.23], [1.46, 5.67, 10.22], [6.64, 3.75, 10.5], [1.71, 2.02, 10.64], [4.15, 2.43, 11.52], [3.27, 6.6, 11.78], [0.81, 0.04, 12.6], [7.57, 5.29, 12.82], [6.0, 3.36, 12.96], [3.27, 4.39, 13.01], [1.7, 2.46, 13.16], [3.54, 0.73, 13.37], [5.99, 1.15, 14.19], [5.12, 5.32, 14.46], [7.58, 5.73, 15.3], [2.64, 3.98, 15.42], [1.08, 2.05, 15.69], [5.13, 3.13, 15.76], [3.54, 1.2, 15.87], [3.6, 6.48, 16.09], [6.04, 6.85, 16.85], [7.03, 4.01, 17.16], [2.92, 4.5, 17.8], [4.64, 2.79, 18.28], [2.97, 0.97, 18.4], [6.93, 1.86, 18.61], [3.83, 6.68, 18.6], [5.72, 5.14, 19.0], [1.34, 5.78, 19.17], [2.15, 3.04, 19.57], [2.28, 9.53, 7.28], [4.03, 7.71, 7.61], [7.21, 12.87, 7.45], [4.57, 13.77, 7.55], [3.0, 11.88, 7.86], [4.9, 10.18, 7.91], [7.25, 10.66, 8.75], [8.2, 7.91, 9.1], [3.92, 8.33, 9.93], [3.92, 13.55, 10.14], [9.1, 11.61, 10.23], [6.38, 12.65, 10.22], [4.8, 10.73, 10.5], [6.63, 9.0, 10.64], [2.32, 9.41, 11.52], [8.19, 13.58, 11.78], [5.73, 7.02, 12.6], [5.74, 12.27, 12.82], [4.17, 10.34, 12.96], [8.19, 11.37, 13.01], [6.62, 9.44, 13.16], [1.71, 7.71, 13.37], [4.16, 8.13, 14.19], [3.26, 12.32, 14.5], [5.72, 12.76, 15.31], [7.56, 11.02, 15.54], [5.99, 9.08, 15.69], [3.2, 10.09, 15.71], [8.42, 8.15, 15.89], [8.49, 13.45, 16.12], [4.17, 13.83, 16.97], [5.05, 11.03, 17.1], [7.53, 11.48, 18.05], [8.99, 9.9, 19.42], [7.6, 8.04, 18.45], [4.34, 9.0, 18.41], [8.45, 13.91, 18.66], [3.46, 12.14, 18.8], [5.86, 12.75, 19.41], [6.23, 9.88, 19.56], [2.38, 9.75, 33.11], [4.03, 11.49, 32.3], [2.41, 8.01, 30.37], [4.06, 9.75, 29.44], [7.47, 8.01, 27.59], [2.37, 9.75, 26.69], [7.44, 9.75, 24.81], [9.09, 11.51, 23.92], [2.39, 9.72, 22.06], [4.05, 11.42, 21.24], [5.76, 9.75, 33.11], [7.41, 11.49, 32.3], [5.79, 8.01, 30.37], [7.44, 9.75, 29.44], [4.09, 8.01, 27.59], [5.74, 9.75, 26.69], [4.06, 9.76, 24.81], [5.73, 11.51, 23.91], [5.82, 9.75, 22.05], [7.52, 11.56, 21.28], [5.68, 13.24, 33.11], [4.25, 1.02, 32.3], [5.72, 11.5, 30.37], [7.37, 13.24, 29.44], [4.02, 11.5, 27.59], [5.67, 13.24, 26.69], [3.99, 13.26, 24.8], [2.54, 1.03, 23.88], [5.7, 13.23, 22.01], [4.16, 1.02, 21.06], [9.06, 13.24, 33.11], [0.87, 1.02, 32.3], [9.09, 11.5, 30.37], [3.99, 13.24, 29.44], [7.4, 11.5, 27.59], [9.05, 13.24, 26.69], [7.36, 13.26, 24.81], [5.92, 1.04, 23.87], [9.1, 13.27, 22.03], [0.88, 0.93, 21.1], [2.52, 2.77, 33.11], [4.18, 4.51, 32.3], [2.56, 1.03, 30.37], [4.21, 2.77, 29.44], [0.86, 1.03, 27.59], [2.51, 2.77, 26.69], [0.82, 2.78, 24.79], [2.47, 4.52, 23.87], [2.45, 2.76, 21.99], [4.15, 4.56, 21.03], [5.9, 2.77, 33.11], [7.55, 4.51, 32.3], [5.93, 1.03, 30.37], [0.83, 2.77, 29.44], [4.24, 1.03, 27.59], [5.89, 2.77, 26.69], [4.19, 2.78, 24.79], [5.84, 4.52, 23.88], [5.81, 2.72, 21.94], [7.4, 4.55, 21.35], [2.45, 6.26, 33.11], [4.1, 8.0, 32.3], [2.48, 4.52, 30.37], [4.14, 6.26, 29.44], [7.54, 4.52, 27.59], [2.44, 6.26, 26.69], [7.5, 6.25, 24.8], [2.42, 8.0, 23.91], [2.46, 6.27, 21.98], [4.09, 8.1, 21.1], [5.83, 6.26, 33.11], [7.48, 8.0, 32.3], [5.86, 4.52, 30.37], [7.51, 6.26, 29.44], [4.17, 4.52, 27.59], [5.82, 6.26, 26.69], [4.12, 6.26, 24.8], [5.78, 8.01, 23.91], [5.73, 6.33, 22.0], [7.51, 7.97, 21.2]], "largest_force_eV_per_A": 0.061}, "notes_on_the_results": {"warnings": ["The joined cell has rearranged, moving an atom of Pd in PdGe by 1.3 Å, and another search could end elsewhere.", "Alone, the slab of NbP has rearranged, moving an atom of Nb by 2.0 Å. Its bare levels are that slab's, and the work is measured against it.", "The new slab is one more start, and not a search of the face's reconstructions, and the second joined cell is one more placing. A lower joined cell would have a higher work, and could have another line-up and dipole. The comparison with measurements had each search's own bare slabs and joined cell, so it doesn't test a work that is found this way.", "The pairs of endings were ranked before this one was started again, and another could come first if it were too. The standard errors don't allow for that."]}, "run_times": ["structure search with the learned potential PET-MAD and D3 (160 atoms): 274 s on 16 vCPUs (AMD EPYC).", "r²SCAN+rVV10 relaxation of a slab in our DFT code, 7 runs (80 to 160 atoms): 112 to 833 s each on 16 vCPUs (AMD EPYC).", "r²SCAN+rVV10 single point of a slab in our DFT code, 7 runs (80 to 160 atoms): 37 to 486 s each on 16 vCPUs (AMD EPYC, Intel Xeon).", "r²SCAN+rVV10 single point of a slab in our DFT code, 2 runs (160 atoms): 351 to 648 s each on 16 vCPUs (Intel Xeon).", "r²SCAN+rVV10 single point of a slab in our DFT code, 3 runs (80 atoms): 47 to 92 s each on 8 vCPUs (AMD EPYC).", "r²SCAN+rVV10 relaxation of a slab in our DFT code (80 atoms): 162 s on 16 vCPUs (Intel Xeon).", "search of a film's placings with the learned potential PET-MAD and D3 (160 atoms): 68 s on 16 vCPUs (Intel Xeon).", "r²SCAN+rVV10 relaxation of a slab in our DFT code (160 atoms): 335 s on 32 vCPUs (AMD EPYC)."]}